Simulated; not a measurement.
{"formula": "Y5Sc4", "space_group": "P6_3/mcm", "property": "optical response and colour of a metal", "method": {"name": "r²SCAN", "program": "dft", "known_error": "In our tests on 21 metals, its reflectance near 633 nm missed the measured one by 4 percentage points in the median, but by 19 to 28 in copper, TiN and AuAl₂, and in an earlier test by 38 in VN."}, "notes": ["The spectrum is that of independent particles, without local fields or spin–orbit coupling. The free electrons' damping isn't calculated, but taken as 0.1 eV. The transitions between bands are smeared by 0.1 eV, and their lifetimes, which would smooth peaks and dips, are left out.", "A reflectance is a flat surface's at normal incidence, and the colour is that of its mirror reflection in daylight. They and ε are means over polarisations. The film is free-standing and has that mean ε, and the sunlight is AM1.5G. The sphere is far smaller than the wavelength, and a value for a range is a mean over photon energy.", "The lowest plasmon is taken as the first energy at which ε₁ rises through zero with an ε₂ under 2, or under 5 if that zero is sharp. The strongest peak of energy loss can lie far higher. Over 8 eV ε₁ often grazes zero, so the plasmon can be many eV wide, and another zero could have counted. Its energy hasn't been tested against measurement."], "structure": {"cell": {"a": 9.457, "c": 6.771}, "sites": [["Y", "4d", "1/3", "2/3", 0], ["Y", "6g", 0.2963, 0, 0.25], ["Sc", "2b", 0, 0, 0], ["Sc", "6g", 0.6402, 0, 0.25]], "relaxed_in": "r²SCAN", "starting_structure": "a calculated one from the Alexandria database"}, "values": {"unscreened_plasma_energy_of_free_electrons_eV": 1.42, "least_unscreened_plasma_energy_over_polarisations_eV": 1.09, "polarisation_of_plasmon_and_onset": "along c", "lowest_plasmon_eV": 12.44, "interband_onset_eV": null, "reflectance_percent": {"450 nm": 55, "550 nm": 56, "633 nm": 54, "650 nm": 53}, "permittivity_at_633_nm": {"ε1": 0.5, "ε2": 21}, "interband_ε2": {"0.5 eV": 61, "0.75 eV": 37, "1 eV": 26, "1.25 eV": 21, "1.5 eV": 21, "2 eV": 21, "3 eV": 9.4, "5 eV": 3.8}, "colour_CIELAB": {"L*": 79, "a*": -1, "b*": 0, "C*": 1}, "sunlight_absorbed_by_an_opaque_piece_percent": 44, "daylight_through_a_10_nm_film_percent": 24, "width_of_hyperbolic_range_eV": 0.0, "absorption_of_a_small_sphere_in_water_um2_per_um3": {"400 to 700 nm": 19, "700 to 1350 nm": 6.2}, "mean_interband_ε2_from_800_to_2500_nm": 30}, "ground_state": {"method": "r²SCAN", "program": "dft", "energy_above_hull_meV_per_atom": 79, "magnetic_order": "none"}, "notes_on_the_results": {"notes": ["The free electrons' plasma energy is 1.42 eV (1.1 across c and 1.9 along c). The plasmon is given for light polarised along c, where the crystal conducts best. That polarisation's ε₁ first rises through zero at 1.24 eV, but with an ε₂ of 18 that is too damped to count as a plasmon. The lowest zero that is sharp, or has little loss, is the plasmon at 12.44 eV. By axis, the lowest plasmons are: 6.61 eV (a zero at 0.97 eV is too damped) across c and none under 8 eV (a zero at 1.24 eV is too damped) along c.", "Up to 8 eV, the mean ε₂ of the transitions between bands has a local peak of 4.4 at 7.4 eV. For light polarised along c, the ε₂ of the transitions between bands is already over 1 at 0.3 eV, the lowest energy that is looked at, so no onset is given. A clear window, in which it stays under 1 just above the plasmon, is looked for only where the plasmon lies under 5 eV.", "At 633 nm, by axis, ε is 0.97 + 23i across c and −0.42 + 17i along c. Depending on the polarisation, it reflects 55% across c and 51% along c, a contrast of 4 points.", "The absorption of a small sphere of it in water has no strong, clear peak between 0.5 and 5 eV, but rises to 101 μm² per μm³ by 5 eV. The sphere's plasmon needs ε₁ near −3.5 and a small ε₂.", "From 0.3 eV, the lowest energy that is looked at, to 0.75 eV, ε₁ is negative for one polarisation and positive for another, and that is the widest of several such stretches. But to count as hyperbolic it has to be larger in size than ε₂ in both, and no such range is 0.05 eV wide. Within that stretch it comes nearest at 0.30 eV, where ε is 17 + 102i across c and −45 + 140i along c."]}, "run_times": {"this_property": ["r²SCAN single point with independent-particle optics (18 atoms, 175 k-points, 333 bands, k·p interpolation between the k-points): 5.0 min on 4 vCPUs (Intel Xeon)."]}}